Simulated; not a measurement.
{"material": "PtPb", "structure_type": "space group P6_3/mmc", "space_group": "P6_3/mmc (194)", "method": "Plane-wave PAW DFT, on a perfect, fully ordered crystal. r²SCAN, PBEsol and RPBE each relaxed it at 0 K within its space group, and searched its primitive cell for a lower electronic or magnetic state. Each keeps its own lattice. The main method is r²SCAN, whose lattice and moments any further method takes, with no such search. Spin–orbit coupling is left out unless it's named. Each film or square line is a flawless single crystal at 295 K, with the bulk's bands, and with walls that are assumed to scatter every electron diffusely. Grain boundaries, liners, surface states and confinement are left out, so the narrowest widths only show that model's limit. It's solved in the relaxation-time approximation, in which each state takes the transport time of the nearest patch of the Fermi surface in the bulk's full Boltzmann solution for scattering by phonons. A mean is over 192 evenly spread orientations, as for long grains in series.", "lab_check": "This model passed its lab check on elemental metals' films. With diffuse faces the main method differed from 16 measured rises in resistivity of thin single-crystal films, of 6 elemental metals and nearly all from one laboratory, by 39% on average (12 too low), where our limit for passing is 50%, and gave about half of the one magnet's. It differed from 12 less certain values by a factor of 1.5 on average. An earlier study of this model missed a stricter limit on more films. Lines are unchecked. No compound has a firm check.", "conventional_cell_by_method": {"r²SCAN": {"a_A": 4.3225, "c_A": 5.5206}, "PBEsol": {"a_A": 4.2976, "c_A": 5.4781}, "RPBE": {"a_A": 4.435, "c_A": 5.5952}}, "primitive_cell_in_r²SCAN": {"vectors_A": [[4.3225, 0.0, 0.0], [-2.1612, 3.7434, 0.0], [0.0, 0.0, 5.5206]], "fractional_sites": [["Pt", 0.0, 0.0, 0.0], ["Pt", 0.0, 0.0, 0.5], ["Pb", 0.3333, 0.6667, 0.25], ["Pb", 0.6667, 0.3333, 0.75]]}, "largest_difference_from_a_fuller_solution_on_the_Cartesian_axes_at_5_to_20_nm_percent": {"r²SCAN": 3.2, "PBEsol": 3.5, "RPBE": 3.0, "r²SCAN with spin–orbit coupling": 3.1}, "widths_nm": [2, 3, 4, 5, 7, 10, 15, 20, 30, 50], "mean_resistivity_uohm_cm": {"r²SCAN": {"bulk": 18.2, "film": [46.0, 37.5, 33.0, 30.1, 26.8, 24.1, 22.1, 21.0, 20.0, 19.3], "line": [77.5, 58.1, 48.2, 42.2, 35.2, 29.9, 25.8, 23.8, 21.8, 20.3]}, "PBEsol": {"bulk": 17.6, "film": [44.7, 36.5, 32.1, 29.3, 26.0, 23.4, 21.4, 20.4, 19.4, 18.6], "line": [75.4, 56.5, 46.9, 41.1, 34.3, 29.1, 25.1, 23.1, 21.2, 19.7]}, "RPBE": {"bulk": 23.2, "film": [51.9, 43.1, 38.3, 35.4, 31.9, 29.2, 27.1, 26.0, 25.0, 24.2], "line": [82.8, 63.4, 53.4, 47.4, 40.3, 35.0, 30.8, 28.8, 26.8, 25.3]}, "r²SCAN with spin–orbit coupling": {"bulk": 23.5, "film": [54.0, 44.5, 39.5, 36.3, 32.6, 29.7, 27.5, 26.4, 25.4, 24.6], "line": [87.8, 66.5, 55.7, 49.1, 41.5, 35.8, 31.4, 29.3, 27.2, 25.7]}}, "least_and_most_of_the_orientations_tried_in_r²SCAN_uohm_cm": {"film": {"5 nm": [21.9, 51.1], "10 nm": [17.8, 39.1], "20 nm": [15.7, 32.8]}, "line": {"5 nm": [30.7, 76.2], "10 nm": [22.1, 51.1], "20 nm": [17.7, 38.4]}}, "by_top_face_in_r²SCAN_uohm_cm": {"(0001), with the current along [11-20]": {"film": {"5 nm": 22.5, "10 nm": 17.9, "20 nm": 15.7}, "line": {"5 nm": 31.3, "10 nm": 22.3, "20 nm": 17.8}}, "(0001), with the current at right angles to [11-20]": {"film": {"5 nm": 22.5, "10 nm": 17.9, "20 nm": 15.7}, "line": {"5 nm": 30.7, "10 nm": 22.1, "20 nm": 17.7}}, "(10-10), with the current along [-12-10]": {"film": {"5 nm": 22.8, "10 nm": 18.3, "20 nm": 15.9}, "line": {"5 nm": 31.3, "10 nm": 22.3, "20 nm": 17.8}}, "(10-10), with the current at right angles to [-12-10]": {"film": {"5 nm": 50.3, "10 nm": 38.9, "20 nm": 32.7}, "line": {"5 nm": 76.2, "10 nm": 51.1, "20 nm": 38.4}}, "(11-20), with the current along [0001]": {"film": {"5 nm": 51.1, "10 nm": 39.1, "20 nm": 32.8}, "line": {"5 nm": 76.2, "10 nm": 51.1, "20 nm": 38.4}}, "(11-20), with the current at right angles to [0001]": {"film": {"5 nm": 22.7, "10 nm": 18.2, "20 nm": 15.9}, "line": {"5 nm": 30.7, "10 nm": 22.1, "20 nm": 17.7}}, "(10-11), with the current along [-12-10]": {"film": {"5 nm": 22.4, "10 nm": 18.0, "20 nm": 15.8}, "line": {"5 nm": 31.2, "10 nm": 22.2, "20 nm": 17.7}}, "(10-11), with the current at right angles to [-12-10]": {"film": {"5 nm": 37.3, "10 nm": 29.9, "20 nm": 26.2}, "line": {"5 nm": 57.0, "10 nm": 39.5, "20 nm": 30.7}}}, "mean_resistivity_of_a_10_nm_line": {"range_across_methods_as_percent_of_their_mean": 21.0, "over_copper's_in_the_same_functional": {"r²SCAN": 3.68, "PBEsol": 3.63, "RPBE": 4.03, "r²SCAN with spin–orbit coupling": 4.41}}, "mean_resistivity_of_a_5_nm_line": {"range_across_methods_as_percent_of_their_mean": 18.0, "over_copper's_in_the_same_functional": {"r²SCAN": 2.91, "PBEsol": 2.86, "RPBE": 3.07, "r²SCAN with spin–orbit coupling": 3.38}}, "run_times": ["r²SCAN relaxation of the crystal, with a search for lower electronic states, in the DFT code (4 atoms): 40 s on 32 vCPUs (AMD EPYC).", "PBEsol relaxation of the crystal, with a search for lower electronic states, in the DFT code (4 atoms): 25 s on 32 vCPUs (AMD EPYC).", "RPBE relaxation of the crystal, with a search for lower electronic states, in the DFT code (4 atoms): 18 s on 32 vCPUs (AMD EPYC).", "r²SCAN phonons and phonon-limited resistivity, in the DFT code (4 atoms): 79 s on one H100.", "PBEsol phonons and phonon-limited resistivity, in the DFT code (4 atoms): 592 s on 32 vCPUs (Intel Xeon).", "RPBE phonons and phonon-limited resistivity, in the DFT code (4 atoms): 263 s on 32 vCPUs (AMD EPYC).", "r²SCAN with spin–orbit coupling phonons and phonon-limited resistivity, in the DFT code (4 atoms): 2,408 s on 32 vCPUs (AMD EPYC)."]}